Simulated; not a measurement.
{"formula": "K6FeBr8", "space_group": "I4/mmm", "property": "relaxed structure and formation energy", "method": {"name": "r²SCAN+U+rVV10 (U = 2.5 eV on Fe)", "program": "dft", "known_error": "On oxides and halides with a U in our tests, it missed measured formation enthalpies by 0.03 eV per atom and volumes by 2% on average. Its competing phases and elements may have used any of our builds. Put on one zero, their energies agreed within 0.13 meV per atom in nine of ten, but about one magnetic run in fifty ended in another state."}, "notes": ["A learned potential took the relaxation's first steps, and DFT finished it. No distortion of lower symmetry was looked for, except any that an order of spins or orbitals brings, so the crystal may be unstable against one.", "The hull is built from a list of measured and predicted phases of these elements, in the same method. Most of those were relaxed by a learned potential and then loosely by DFT, which in a few left the potential's cell as it was.", "The energies of the metals with a U, and of O₂, F₂ and Cl₂, each have a shift that is fitted to measured formation enthalpies.", "A label such as K1 counts that element's sites, in the structure's order.", "The formation energy is relative to bcc K, Fe's fitted energy and solid Br₂.", "Our list of phases has no other structure of this formula, so none was compared.", "In our tests on five chlorides and bromides, the gap in r²SCAN with a U was up to 1.5 eV too narrow.", "r²SCAN+U+rVV10 can choose the wrong magnetic order, or give one to a crystal that really has none.", "With a U, an order of the d orbitals can distort a crystal far more than it really does."], "caution": "Some of these results are doubtful; see the notes after them.", "values": {"formation_energy_eV_per_atom": -1.73, "energy_above_hull_meV_per_atom": 30, "band_gap_eV": 3.19, "gap_is_direct": true, "least_direct_gap_eV": 3.19, "density_g_per_cm3": 2.88, "volume_Å3_per_atom": 35.68, "magnetic_order": "ferromagnetic", "kind_of_order_is_decided_in_this_method": false, "net_moment_μB_per_formula_unit": 4.0, "dimensions_of_bonding": 3, "is_polar": false, "nearest_neighbours_Å": {"Fe–Br": 2.69, "K–Br": 3.22}, "neighbours": {"K1": "6 Br (2 at 3.22 and 4 at 3.26 Å) [KBr₆ octahedron, angles 71 to 109°]", "K2": "6 Br (2 at 3.22, 2 at 3.26 and 2 at 3.27 Å) [KBr₆ octahedron, angles 72 to 108°]", "Fe": "6 Br (4 at 2.69 and 2 at 2.73 Å) [FeBr₆ octahedron]", "Br1": "6 K at 3.22 Å", "Br2": "1 Fe at 2.73 Å and 4 K at 3.26 Å", "Br3": "1 Fe at 2.69 Å and 4 K (2 at 3.26 and 2 at 3.27 Å)"}, "lowest_mixture_of_other_formulas": [{"formula": "KBr", "space_group": "Fm-3m", "share_of_atoms": 0.667, "formation_energy_eV_per_atom": -1.979, "structure_is_from": "the Materials Project"}, {"formula": "KFeBr3", "space_group": "Pnma", "share_of_atoms": 0.333, "formation_energy_eV_per_atom": -1.32, "structure_is_from": "the Materials Project"}], "energy_above_that_mixture_meV_per_atom": 30}, "structure": {"cell": {"a": 9.111, "c": 12.896}, "sites": [["K", "4c", 0, 0.5, 0], ["K", "8f", 0.25, 0.25, 0.25], ["Fe", "2a", 0, 0, 0], ["Br", "4d", 0, 0.5, 0.25], ["Br", "4e", 0, 0, 0.2114], ["Br", "8h", 0.2086, 0.2086, 0]], "relaxed_in": "r²SCAN+U+rVV10 (U = 2.5 eV on Fe)", "before_relaxation": {"source": "a calculated one, made by putting other elements into a structure from the Materials Project or the Crystallography Open Database and relaxing it with the learned potential PET-OMat", "space_group": "Fm-3m", "cell": {"a": 13.169}, "sites": [["K", "24d", 0, 0.25, 0.25], ["Fe", "4a", 0, 0, 0], ["Br", "8c", 0.25, 0.25, 0.25], ["Br", "24e", 0.2061, 0, 0]]}}, "notes_on_the_results": {"notes": ["Another state ties with parallel spins, which are shown by convention.", "The crystal's structure is within 0.1 Å of space group Fm-3m.", "The crystal's relaxation began in space group Fm-3m with 15 atoms in the primitive cell, and didn't keep that symmetry.", "The magnetic order is undecided, since the lowest states are too close to rank with confidence. The spins lie 9.1 Å or more apart and hardly couple, so they would be paramagnetic at all but the lowest temperatures.", "The gap depends on the order: in r²SCAN+U+rVV10 and on the same k-points, another state, with opposed spins and no net moment, has a gap that is 0.05 eV wider.", "Occupations of the d shells' natural orbitals, out of 1 for each spin, with U = 2.5 eV on Fe: Fe, majority 1.00 × 5 and minority 0.99, 0.12, 0.10, 0.02 × 2.", "The electrons with a U may settle in several states, and this is the lowest that a search found in this cell. The orbitals with a U have less symmetry than the starting structure, and the atoms were free to follow.", "The band gap is direct, at the zone-boundary point k = (0, 0, 1). Both edges of the gap belong to the minority spin. Here k is in the reciprocal axes of the conventional cell."]}, "run_times": {"relaxation_and_ground_state": ["The learned potential PET-OMat, first guess at the structure, which DFT may not use (15 atoms): 8 s on 4 vCPUs (AMD EPYC).", "r²SCAN+U+rVV10 single point, 2 runs (15 atoms, 16 k-points, spin-polarised): 72 to 88 s each on 4 vCPUs (Intel Xeon).", "r²SCAN+U+rVV10 search for the lowest filling of the orbitals, 3 runs (15 atoms, 2×2×2 k-mesh, spin-polarised, light settings): 31 s to 6.4 min each on 4 vCPUs (Intel Xeon), summing to 9.2 min.", "r²SCAN+U+rVV10 single point, 10 runs (15 atoms): from 13 s (2×2×2 k-mesh, spin-polarised, light settings) to 33 s (16 k-points, spin-polarised) on 4 vCPUs (Intel Xeon), summing to 4.1 min.", "r²SCAN+U+rVV10 single point, 3 runs (30 atoms, spin-polarised, light settings): from 16 s (16 k-points) to 26 s (8 k-points) on 16 vCPUs (Intel Xeon), summing to 60 s.", "r²SCAN+U+rVV10 relaxation, 6 runs (spin-polarised): from 11 s (15 atoms, 16 k-points, 2 steps) to 69 s (30 atoms, 32 k-points, 2 steps) on 16 vCPUs (Intel Xeon), summing to 2.5 min.", "r²SCAN+U+rVV10 single point with band energies, 3 runs (15 atoms, 4×4×4 k-mesh, spin-polarised): from 22 s (bands at 14 k-points) to 29 s (bands at 55 k-points) on 16 vCPUs (Intel Xeon), summing to 77 s.", "Together these used 2.4 vCPU-hours."]}}